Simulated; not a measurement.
{"formula": "LaPdSbO6", "space_group": "P312", "property": "refractive index and optical absorption", "method": {"name": "r²SCAN by independent particles, moved to HSE06's gap, without excitons, local fields, phonons or spin–orbit coupling", "program": "dft", "known_error": "In our tests on 54 crystals with direct gaps over 1.2 eV, it missed the refractive index measured below the gap by 3% on average, while Abbe numbers were about a quarter too high, and absorption near the edge was often only half the measured."}, "notes": ["If p, d or f levels of Sb form a band edge, spin–orbit coupling mixes them, which can brighten a weak or forbidden transition, though not one that parity forbids, and can shrink the spread between polarisations. r²SCAN misplaces the f levels of La, so the transitions from or to them are unreliable.", "If this gap lies between the filled and the empty d levels of Pd, excitations within that shell can absorb light far below it.", "The onsets share the error of HSE06's gap. We have no test on such crystals, and in our tests on nine compounds of Pd, Pt or Ir without moments, none an oxide, fluoride or chloride, HSE06 missed the measured gap by 0.3 eV on average, either way.", "Coordinates of k are in the reciprocal axes of the conventional cell.", "The remaining notes are on the crystal's structure and ground state.", "In our tests on compounds of Rh, Ir, Pd, Pt or Au with oxygen or a halogen, the gap in r²SCAN was typically 30 to 50% narrower than HSE06's, which may itself be too wide."], "caution": "Some of these results are doubtful; see the notes after them.", "values": {"refractive_index_at_long_wavelengths": 2.16, "electronic_permittivity": 4.67, "refractive_index_at_589_nm": 2.25, "refractive_index_at_589_nm_by_polarisation": {"across c": 2.29, "along c": 2.15}, "birefringence_at_long_wavelengths": 0.117, "birefringence_at_589_nm": 0.141, "abbe_number": 17, "onset_of_direct_absorption_at_1_per_μm_eV": 3.7, "onset_above_band_gap_eV": 0.15, "onset_of_direct_absorption_at_10_per_μm_eV": 3.96, "direct_absorption_at_589_nm_per_μm": 0, "efficiency_of_an_ideal_solar_cell_0.5_μm_thick_by_direct_absorption_percent": 0.7}, "structure": {"cell": {"a": 5.232, "c": 5.237}, "sites": [["La", "1a", 0, 0, 0], ["Pd", "1d", "1/3", "2/3", 0.5], ["Sb", "1f", "2/3", "1/3", 0.5], ["O", "6l", 0.3673, 0.0014, 0.7107]], "relaxed_in": "r²SCAN", "starting_structure": "a calculated one, made by putting other elements into a structure from the Materials Project or the Crystallography Open Database and relaxing it with the learned potential PET-OMat"}, "ground_state": {"method": "r²SCAN", "program": "dft", "energy_above_hull_meV_per_atom": 0, "magnetic_order": "none"}, "notes_on_the_results": {"notes": ["Every transition is moved up by 1.34 eV, which makes the least direct gap 3.56 eV, as in HSE06. That is also its band gap, to within 0.02 eV.", "The transition across r²SCAN's least direct gap, at a point near k = (0.66, −0.33, 0.05), is weak: its Kane energy 2|p|²/m is 0.02 eV, as a mean over polarisations (0.00 across c and 0.07 along c). The first transition at that point whose mean Kane energy is 1 eV or more lies 1.82 eV higher.", "Some polarisation reaches 1 per μm at 3.60 eV, and at 3.72 eV all of them do, a spread of 0.11 eV. By axis, it is first reached at 3.72 eV across c and 3.60 eV along c.", "Up to 11 eV, the mean ε₂, smoothed, has peaks of 3.1 at 4.2 eV, 6.5 at 5.3 eV, 6.4 at 6.3 eV and 3.5 at 8.1 eV.", "Spin–orbit coupling, which is left out, narrows the least direct gap by 0.05 eV, and may move the onsets by as much."]}, "run_times": {"this_property": ["HSE06 single point with band energies (9 atoms, 81 k-points, bands at 8 k-points): 23 s on 16 vCPUs (AMD EPYC).", "r²SCAN single point with independent-particle optics, 2 runs (9 atoms, 150 k-points): 14 s (1 k-point for the optics, 31 empty bands) and 11 min (45 empty bands) on 4 vCPUs (AMD EPYC).", "Together these used 49 vCPU-minutes."]}}